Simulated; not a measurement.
{"formula": "Ca3Ni2Ga2", "space_group": "Pbcm", "property": "plasma frequency and Fermi velocity", "method": {"name": "r²SCAN", "program": "The DFT code and BoltzTraP2 26.3.1", "known_error": "In our tests on 28 metals, its plasma frequencies missed the measured ones by 13% in the median and were mostly too high, most of all in the magnets Fe and FeSn, at 1.7 and 2.6 times the measured."}, "notes": ["BoltzTraP2 interpolated the bands from 2976 irreducible k-points. The sums over the Fermi surface are at 300 K, without spin–orbit coupling. The plasma frequency is Drude's, unscreened. All electrons are taken to have one mean free path λ, which isn't calculated. Correlations that make electrons heavier are left out."], "structure": {"cell": {"a": 5.71, "b": 7.862, "c": 13.069}, "sites": [["Ca", "4d", 0.1452, 0.2348, 0.25], ["Ca", "8e", 0.3582, 0.6085, 0.5988], ["Ni", "8e", 0.1231, 0.5261, 0.0873], ["Ga", "4c", 0.1129, 0.25, 0], ["Ga", "4d", 0.3233, 0.5826, 0.25]], "relaxed_in": "r²SCAN", "starting_structure": "a calculated one from the Alexandria database"}, "values": {"plasma_frequency_eV": 1.9, "rms_fermi_velocity_1e5_m_per_s": 2.37, "resistivity_times_mean_free_path_1e-16_ohm_m2": 36.0, "lowest_plasma_frequency_eV": 1.18, "highest_plasma_frequency_eV": 2.39, "resistivity_times_mean_free_path_along_best_axis_1e-16_ohm_m2": 25.0, "resistivity_times_mean_free_path_along_worst_axis_1e-16_ohm_m2": 74.3}, "ground_state": {"method": "r²SCAN", "program": "dft", "energy_above_hull_meV_per_atom": 0, "magnetic_order": "none"}, "notes_on_the_results": {"notes": ["The plasma frequency is 2.39 eV along b, 1.92 along c and 1.18 along a, with a root mean square of 1.90. On their own k-mesh, these sums have 0.51 states per eV and atom at the Fermi level.", "The resistivity times λ is 25.0 × 10⁻¹⁶ Ω m² along b, 33.4 along c and 74.3 along a, with a harmonic mean of 36.0."]}, "run_times": {"this_property": ["r²SCAN single point with band energies, 16 runs (28 atoms, 105 k-points): from 24 s (bands at 30 k-points) to 3.3 min (bands at 595 k-points) on 16 vCPUs, summing to 34 min.", "BoltzTraP2, band interpolation and Boltzmann transport, 6 runs (28 atoms, 12 bands): from 3 s (30 irreducible k-points) to 55 s (2,976 irreducible k-points) on 4 vCPUs (Intel Xeon), summing to 78 s.", "Together these used 9.1 vCPU-hours."]}}